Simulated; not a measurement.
{"formula": "Ta2Ir2SnGe", "space_group": "Pm", "property": "Mössbauer parameters", "of": {"nucleus": "119Sn"}, "method": {"name": "r²SCAN", "program": "dft", "known_error": "In our tests its isomer shifts missed 27 measured ones by 0.12 mm/s on average, and its splittings were typically a quarter off, and too large for tin(II)."}, "notes": ["The parameters are for atoms at rest. Velocities are for the γ ray of 23.87 keV. The splitting has the sign of eQVzz, for the excited level's tabulated quadrupole moment Q of −132 mb (Stone, IAEA, INDC(NDS)-0833, 2021). A site's number counts its element's sites in the structure's order.", "The isomer shift is against CaSnO₃ or SnO₂, from the density at the nucleus by a straight line that is fitted to the measured shifts of 27 sites. How well it ranks similar crystals hasn't been tested.", "Spin–orbit coupling is left out, which can move the gradients at and beside Ta, Ir and Sn. In our tests it moved some heavy elements' by next to nothing, and Bi's in Bi₂Se₃ by over half.", "Where the asymmetry is near 1, the signs and Vzz's axis say little.", "The remaining notes are on the crystal's structure and ground state.", "In an intermetallic compound, boride, carbide or silicide of a transition metal, the gap in r²SCAN can be too wide as well as too narrow."], "values": {"sites": {"Sn1": {"isomer_shift_mm_per_s": 1.31, "quadrupole_splitting_mm_per_s": 0.06, "Vzz_1e21_V_per_m2": -0.68, "asymmetry": 0.15, "Vzz_axis": "towards a neighbouring Ir"}, "Sn2": {"isomer_shift_mm_per_s": 1.31, "quadrupole_splitting_mm_per_s": 0.17, "Vzz_1e21_V_per_m2": -1.82, "asymmetry": 0.95, "Vzz_axis": "at 16° to its shortest bond (to Ir)"}, "Sn3": {"isomer_shift_mm_per_s": 1.31, "quadrupole_splitting_mm_per_s": -0.14, "Vzz_1e21_V_per_m2": 1.67, "asymmetry": 0.05, "Vzz_axis": "at 86° to its shortest bond (to Ir)"}, "Sn4": {"isomer_shift_mm_per_s": 1.31, "quadrupole_splitting_mm_per_s": -0.18, "Vzz_1e21_V_per_m2": 2.05, "asymmetry": 0.67, "Vzz_axis": "towards a neighbouring Ir"}}, "mean_isomer_shift_mm_per_s": 1.31}, "structure": {"cell": {"a": 10.549, "b": 4.305, "c": 10.559, "beta": 109.48}, "sites": [["Ta", "1a", 0, 0, 0], ["Ta", "1a", 0.2444, 0, 0.7519], ["Ta", "1a", 0.4943, 0, 0.4901], ["Ta", "1a", 0.7496, 0, 0.2475], ["Ta", "1b", 0.1217, 0.5, 0.367], ["Ta", "1b", 0.3703, 0.5, 0.1227], ["Ta", "1b", 0.6263, 0.5, 0.8763], ["Ta", "1b", 0.8696, 0.5, 0.6219], ["Ir", "1a", 0.2437, 0, 0.9993], ["Ir", "1a", 0.4975, 0, 0.7479], ["Ir", "1a", 0.7407, 0, 0.4913], ["Ir", "1a", 0.9994, 0, 0.2437], ["Ir", "1b", 0.12, 0.5, 0.6289], ["Ir", "1b", 0.3699, 0.5, 0.3648], ["Ir", "1b", 0.6289, 0.5, 0.128], ["Ir", "1b", 0.8779, 0.5, 0.878], ["Sn", "1a", 0.4977, 0, 0.9995], ["Sn", "1a", 0.7479, 0, 0.7471], ["Sn", "1a", 0.9969, 0, 0.4966], ["Sn", "1b", 0.3704, 0.5, 0.6206], ["Ge", "1a", 0.2468, 0, 0.2459], ["Ge", "1b", 0.1217, 0.5, 0.8748], ["Ge", "1b", 0.6213, 0.5, 0.3702], ["Ge", "1b", 0.8742, 0.5, 0.123]], "relaxed_in": "r²SCAN", "starting_structure": "a calculated one from the Open Quantum Materials Database"}, "ground_state": {"method": "r²SCAN", "program": "dft", "energy_above_hull_meV_per_atom": 17, "magnetic_order": "none"}, "notes_on_the_results": {"notes": ["By Löwdin's projections, Sn2's valence shell holds 1.33 s and 3.09 p electrons, of which the p orbital along the axis of Vzz holds 1.03 electrons, and the two across it 1.03 each on average; Sn3's valence shell holds 1.34 s and 3.09 p electrons, of which the p orbital along the axis of Vzz holds 1.03 electrons, and the two across it 1.03 each on average; Sn4's valence shell holds 1.34 s and 3.09 p electrons, of which the p orbital along the axis of Vzz holds 1.03 electrons, and the two across it 1.03 each on average. These counts move charge from anions to cations, so they compare only between sites with like neighbours, and to about 0.03 electron. In our tests an imbalance of under 0.2 electron followed the gradient poorly. In a few test crystals an s electron was worth about +3.6 mm/s of shift, and a p electron −0.4."]}, "run_times": {"this_property": ["r²SCAN single point with electric field gradients (24 atoms, 84 k-points): 38 s on 16 vCPUs (Intel Xeon).", "r²SCAN single point (24 atoms, 84 k-points): 31 s on 16 vCPUs (AMD EPYC).", "Together these used 18 vCPU-minutes."]}}